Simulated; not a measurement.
{"formula": "BaReO4Cl", "space_group": "Pmn2_1", "property": "relaxed structure and formation energy", "method": {"name": "r²SCAN", "program": "dft", "known_error": "On oxides and halides in our tests, it missed measured formation enthalpies by 0.07 eV per atom and volumes by 1% on average. Its competing phases and elements may have used any of our builds. Put on one zero, their energies agreed within 0.13 meV per atom in nine of ten, but about one magnetic run in fifty ended in another state."}, "notes": ["A learned potential took the relaxation's first steps, and DFT finished it. No distortion of lower symmetry was looked for, except any that an order of spins or orbitals brings, so the crystal may be unstable against one.", "The values with spin–orbit coupling rest on a further run, with no atom moved. All the others leave it out.", "The hull is built from a list of measured and predicted phases of these elements, in the same method. Most of those were relaxed by a learned potential and then loosely by DFT, which in a few left the potential's cell as it was.", "In our tests the cohesive energies of 22 transition metals missed by 0.4 eV per atom on average, and a compound carries its elements' errors in proportion.", "A label such as O1 counts that element's sites, in the structure's order.", "The formation energy is relative to bcc Ba, hcp Re, O₂ molecules and Cl₂ molecules.", "The gap in r²SCAN is typically 20 to 30% too narrow, by our tests."], "structure": {"cell": {"a": 5.784, "b": 9.805, "c": 4.601}, "sites": [["Ba", "2a", 0, 0.1841, 0], ["Re", "2a", 0, 0.6319, 0.092], ["O", "2a", 0, 0.4648, 0.9734], ["O", "2a", 0, 0.6318, 0.465], ["O", "4b", 0.2487, 0.7178, 0.9855], ["Cl", "2a", 0, 0.961, 0.4939]], "relaxed_in": "r²SCAN", "before_relaxation": {"source": "a calculated one, made by putting other elements into a structure from the Materials Project or the Crystallography Open Database and relaxing it with the learned potential PET-OMat", "space_group": "Pmn2_1", "cell": {"a": 5.914, "b": 9.865, "c": 4.757}, "sites": [["Ba", "2a", 0, 0.1821, 0], ["Re", "2a", 0, 0.6346, 0.0863], ["O", "2a", 0, 0.466, 0.9704], ["O", "2a", 0, 0.6351, 0.4521], ["O", "4b", 0.2463, 0.7208, 0.979], ["Cl", "2a", 0, 0.9655, 0.4932]]}}, "values": {"formation_energy_eV_per_atom": -2.388, "energy_above_hull_meV_per_atom": 0, "cohesive_energy_eV_per_atom": 5.57, "band_gap_eV": 3.87, "gap_is_direct": false, "least_direct_gap_eV": 3.96, "density_g_per_cm3": 5.38, "volume_Å3_per_atom": 18.64, "magnetic_order": "none", "formation_energy_with_spin_orbit_eV_per_atom": -2.378, "band_gap_with_spin_orbit_eV": 3.82, "least_direct_gap_with_spin_orbit_eV": 3.91, "dimensions_of_bonding": 3, "is_polar": true, "nearest_neighbours_Å": {"Re–O": 1.72, "Ba–O": 2.75, "Ba–Cl": 3.15}, "neighbours": {"Ba": "7 O (5 at 2.75 to 2.94 and 2 at 3.41 Å) and 4 Cl (1 at 3.15, 1 at 3.19 and 2 at 3.22 Å)", "Re": "4 O (1 at 1.72, 1 at 1.73 and 2 at 1.74 Å) [ReO₄ tetrahedron]", "O1": "1 Re at 1.73 Å and 1 Ba at 2.75 Å", "O2": "1 Re at 1.72 Å and 2 Ba at 3.41 Å", "O3": "1 Re at 1.74 Å and 2 Ba at 2.83 and 2.94 Å", "Cl": "4 Ba (1 at 3.15, 1 at 3.19 and 2 at 3.22 Å)"}, "shortest_distances_of_other_pairs_Å": {"Ba–Re": 3.89}, "lowest_mixture_of_other_formulas": [{"formula": "BaRe2O8", "space_group": "P31m", "share_of_atoms": 0.786, "formation_energy_eV_per_atom": -2.205, "structure_is_by_analogy": true}, {"formula": "BaCl2", "space_group": "Fm-3m", "share_of_atoms": 0.214, "formation_energy_eV_per_atom": -2.951, "structure_is_from": "the Materials Project"}], "energy_above_that_mixture_meV_per_atom": -23}, "notes_on_the_results": {"notes": ["Through its 7 O and 4 Cl, Ba shares faces with 2 Ba, edges with 6 Ba and 2 Re, and corners with 3 Re. Through its 4 O, Re shares edges with 2 Ba, and corners with 3 Ba.", "The BaCl₂ in the mixture lies 4 meV per atom below its usual form, which is in space group Pnma (COD 1528836).", "Another structure of this formula, one from OQMD in space group Pnma, is level with the crystal, and has nearly the same volume.", "The relaxed crystal is itself among the listed phases, one built by analogy with a form of PbReO₄Cl.", "No moments survive from a start with parallel spins.", "The band gap is indirect, from Γ to the zone-boundary point k = (0.5, 0.5, 0.5). The least direct gap lies at Γ. Here k is in the reciprocal axes of the conventional cell."]}, "run_times": {"relaxation_and_ground_state": ["The learned potential PET-MAD, first guess at the structure, which DFT may not use (14 atoms): 13 s on 4 vCPUs (Intel Xeon).", "r²SCAN single point, 3 runs (14 atoms): from 12 s (24 k-points) to 52 s (36 k-points, spin-polarised) on 4 vCPUs (Intel Xeon), summing to 97 s.", "r²SCAN relaxation (14 atoms, 36 k-points, 6 steps): 27 s on 4 vCPUs (Intel Xeon).", "r²SCAN single point with band energies (14 atoms, 36 k-points, bands at 79 k-points): 21 s on 16 vCPUs (Intel Xeon).", "r²SCAN single point with band energies (14 atoms, 36 k-points, bands at 10 k-points): 19 s on 4 vCPUs (Intel Xeon).", "r²SCAN+SOC single point with band energies (14 atoms, 24 k-points, bands at 14 k-points): 14 s on 16 vCPUs (Intel Xeon).", "Together these used 20 vCPU-minutes."]}}